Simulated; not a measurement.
{"formula": "BaDy2CuO5", "space_group": "Pnma", "property": "a calculation that gave no result", "of": "the electronic and static permittivities, Born charges and optical vibrations at Γ", "method": {"name": "the dielectric response, starting from the crystal as relaxed in HSEsol", "program": "Our DFT code and perhaps", "in_general": "Perturbation theory gives the electronic permittivity and, except in most magnets, the Born charges. Where it can't take the ground state's functional, another stands in. Harmonic vibrations give the ions' part. Against measurements, r²SCAN's electronic permittivity was typically 5% off (HSE06's 2%), at worst 31% high or 66% low, and the top frequency 3%. Across 120 crystals, r²SCAN's static permittivity was typically 4% off below 20, and 21% above. Our DFT code gives the electrons' response and force constants. A repeat uses VASP. Our own scripts take slopes where runs give only forces or Berry phases, impose symmetry and sum rules, find the modes, and apply Gonze and Lee's formulas.", "caveats": ["Our PAW files hold the 4f electrons of Dy in the core, as those of a trivalent ion, so its 4f moments and levels are left out unless a method treats that shell by name."]}, "notes": ["Its times may leave out other runs that it had begun."], "structure": {"cell": {"a": 12.027, "b": 5.596, "c": 7.065}, "sites": [["Ba", "4c", 0.0953, 0.25, 0.0691], ["Dy", "4c", 0.2116, 0.25, 0.6157], ["Dy", "4c", 0.4258, 0.25, 0.8968], ["Cu", "4c", 0.3399, 0.25, 0.2862], ["O", "4c", 0.4001, 0.25, 0.5802], ["O", "8d", 0.0675, 0.5075, 0.6652], ["O", "8d", 0.2276, 0.0048, 0.3553]], "relaxed_in": "HSEsol", "starting_structure": "a measured one from the Crystallography Open Database"}, "notes_on_the_results": {"notes": ["It was stopped before it finished."]}, "run_times": {"this_calculation": ["Our DFT code, HSEsol single point (72 atoms, 6 k-points, spin-polarised): 3.0 h on 16 vCPUs (AMD EPYC).", "Our DFT code, HSEsol DFPT permittivity and Born charges with their ground state, unfinished (72 atoms, 6 k-points, spin-polarised): 10 h on 32 vCPUs (Intel Xeon).", "Together these used 367 vCPU-hours."]}}